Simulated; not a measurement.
{"formula": "Au4ZnSn", "space_group": "P2/m", "property": "electric field gradients and quadrupole couplings", "method": {"name": "r²SCAN", "program": "dft", "known_error": "These runs use's own PAW data, which differ from the ground state's."}, "notes": ["The gradients are for atoms at rest. Vzz is the tensor's principal value of largest size. A coupling is the size of eQVzz/h, for the isotope's tabulated quadrupole moment Q (Stone, IAEA, INDC(NDS)-0833, 2021). A site's number counts its element's sites in the structure's order.", "Spin–orbit coupling is left out, which can move the gradients at and beside Au and Sn. In our tests it moved some heavy elements' by next to nothing, and Bi's in Bi₂Se₃ by over half."], "caution": "Some of these results are doubtful; see the notes after them.", "values": {"sites": {"Au1": {"Vzz_1e21_V_per_m2": -10.4, "asymmetry": 0.05, "Vzz_axis": "towards a neighbouring Zn", "isotope": "197Au", "quadrupole_coupling_size_MHz": 138, "highest_NQR_line_MHz": 68.8}, "Au2": {"Vzz_1e21_V_per_m2": -12.6, "asymmetry": 0.03, "Vzz_axis": "along its bonds to Au and Sn", "isotope": "197Au", "quadrupole_coupling_size_MHz": 166, "highest_NQR_line_MHz": 83.0}, "Zn": {"Vzz_1e21_V_per_m2": -4.06, "asymmetry": 0.34, "isotope": "67Zn", "quadrupole_coupling_size_MHz": 12.0, "highest_NQR_line_MHz": 3.52}, "Sn": {"Vzz_1e21_V_per_m2": -10.7, "asymmetry": 0.03}}}, "structure": {"cell": {"a": 3.661, "b": 3.573, "c": 8.433, "beta": 92.4}, "sites": [["Au", "2m", 0.0309, 0, 0.68], ["Au", "2n", 0.4504, 0.5, 0.1578], ["Zn", "1a", 0, 0, 0], ["Sn", "1h", 0.5, 0.5, 0.5]], "relaxed_in": "r²SCAN", "starting_structure": "a calculated one from the Alexandria database"}, "ground_state": {"method": "r²SCAN", "program": "dft", "energy_above_hull_meV_per_atom": 75, "magnetic_order": "none"}, "notes_on_the_results": {"notes": ["By Löwdin's projections in the DFT code, Au1's d orbitals hold 9.72 electrons, and dxy + dx²−y² − (dxz + dyz)/2 − dz² is 0.00, with z along the axis of Vzz; Au2's d orbitals hold 9.76 electrons, and dxy + dx²−y² − (dxz + dyz)/2 − dz² is +0.03, with z along the axis of Vzz. These counts move charge from anions to cations, so they compare only between sites with like neighbours, and to about 0.03 electron. A positive imbalance makes Vzz more positive, but uneven p orbitals, which aren't counted, often outweigh it.", "The gradient at Au1 and Au2 is less sure than the known error says. Those of linear gold(I) were 11 to 38% too small, and those of square-planar gold(III) up to 1.9 mm/s off, most of all where the measured one is near zero.", "At Zn and Sn, a coarser mesh of k-points may change the gradient by up to a quarter, or by 0.04 × 10²¹ V/m² where it is small."]}, "run_times": {"this_property": ["r²SCAN single point with electric field gradients (6 atoms, 3,520 k-points): 34 s on 16 vCPUs (Intel Xeon).", "r²SCAN single point with electric field gradients on a coarser k-mesh as a check (6 atoms, 1,690 k-points): 67 s on 4 vCPUs (Intel Xeon).", "r²SCAN single point (6 atoms, 840 k-points): 35 s on 4 vCPUs (AMD EPYC).", "Together these used 16 vCPU-minutes."]}}